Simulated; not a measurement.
{"series": "Knocking H, kicked with any ligands of its own, off GaAs, along the normal", "what_changes": "the face and its ending, and with them the slab", "about": "These values are gathered from the members' own records, and the series may have further members that aren't given here. A pair of members is compared in the methods that have both. The methods disagree on it if two put it in opposite orders, each by more than any stated margin, and it's otherwise too close to tell if one is within that margin. Signs are counted likewise. A percentage is null where the mean size is within the margin. Agreement between methods doesn't show that they're right.", "quantities": [{"quantity": "the least kick that takes it off, in eV", "methods_and_checks": ["Molecular dynamics in r²SCAN in VASP, on few k-points, with each threshold found to within 3%. Where surfaces are compared, each has one site, chosen for its few bonds to the host, and beside a foreign atom if any is. It needn't be the easiest site. A group's atoms all get the same velocity, and the threshold for a recoil of just one of them could be quite different. A sample was searched again in other functionals. Three thresholds in r²SCAN were checked against electron-beam damage. A threshold's largest part is the energy to free an atom, which was checked by 24 elements' cohesive energies, without zero-point or spin–orbit terms. In r²SCAN those are a mean of 0.36 eV (6%) off, and the differences between elements 0.51 eV (25%), of which 94% have the right sign. The three thresholds meet the marks that were set beforehand, and those differences miss theirs, of 20%. Neither check has a surface of this sort, so it's unchecked."], "members": [{"member": "GaAs(100)-(2×2), ending in As dimers with one H each: H from atom 76, with 1 bond to As", "r²SCAN": 3.16}, {"member": "GaAs(110), with one OH on each top Ga and one H on each top As: H from atom 69, with 1 bond to O", "note": "After a weaker kick it comes back while moving fast sideways, and might then bounce off.", "r²SCAN": 6.03}]}, {"quantity": "the frozen removal energy, in eV", "methods_and_checks": ["In VASP, on few k-points. The energy to take the kicked atoms far away with every atom frozen, theirs and the slab's, as single points on the r²SCAN structure. The slab and the free atoms are each neutral, and each the lowest that a few starting spins led to. The other methods start from r²SCAN's electronic states, and only rVV10 has long-range dispersion. Nothing relaxes, so it's more than a desorption energy. It can't be measured."], "members": [{"member": "GaAs(100)-(2×2), ending in As dimers with one H each: H from atom 76, with 1 bond to As", "r²SCAN": 3.11, "r²SCAN+rVV10": 3.13, "PBEsol": 3.13, "RPBE": 2.91, "HSE06": 3.12}, {"member": "GaAs(110), with one OH on each top Ga and one H on each top As: H from atom 69, with 1 bond to O", "r²SCAN": 5.1, "r²SCAN+rVV10": 5.12, "PBEsol": 5.26, "RPBE": 4.89, "HSE06": 5.14}], "agreement": {"margin": 0.1, "all methods": {"on_each_member's_sign": {"agree": 2, "disagree": 0}, "on_each_pair's_order": {"agree": 1, "disagree": 0}}, "r²SCAN+rVV10 against r²SCAN": {"on_each_member's_sign": {"agree": 2, "disagree": 0}, "on_each_pair's_order": {"agree": 1, "disagree": 0}, "mean_difference": 0.02, "mean_absolute_difference_as_percent_of_the_mean_size": 0.5, "mean_absolute_difference_in_changes_between_members_as_percent_of_their_mean_size": 0.0}, "PBEsol against r²SCAN": {"on_each_member's_sign": {"agree": 2, "disagree": 0}, "on_each_pair's_order": {"agree": 1, "disagree": 0}, "mean_difference": 0.09, "mean_absolute_difference_as_percent_of_the_mean_size": 2.2, "mean_absolute_difference_in_changes_between_members_as_percent_of_their_mean_size": 7.0}, "RPBE against r²SCAN": {"on_each_member's_sign": {"agree": 2, "disagree": 0}, "on_each_pair's_order": {"agree": 1, "disagree": 0}, "mean_difference": -0.205, "mean_absolute_difference_as_percent_of_the_mean_size": 5.0, "mean_absolute_difference_in_changes_between_members_as_percent_of_their_mean_size": 0.5}, "HSE06 against r²SCAN": {"on_each_member's_sign": {"agree": 2, "disagree": 0}, "on_each_pair's_order": {"agree": 1, "disagree": 0}, "mean_difference": 0.025, "mean_absolute_difference_as_percent_of_the_mean_size": 0.6, "mean_absolute_difference_in_changes_between_members_as_percent_of_their_mean_size": 1.5}}}]}